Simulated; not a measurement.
{"formula": "Sr2AlSnSe5", "space_group": "Cmc2_1", "property": "Bader charges", "method": {"name": "r²SCAN+rVV10, with Bader's analysis of the density", "program": "our DFT code", "known_error": "In our tests on over 100 crystals, our DFT code's and VASP's mean charges of an element differed by 0.01 e in the median, and by about 0.3 e at most, in perchlorates, where our DFT code's match a calculation with all the electrons."}, "notes": ["Sites are numbered by element in the order of the structure's list, and are given only where an element's atoms differ by 0.05 e or more.", "A Bader charge is not an oxidation state: in a salt it's usually smaller, and in an alloy it also counts how the atoms share the space.", "Our own script averages the atoms' charges, and gives any maximum of the density on a bond between two like atoms of a non-metal or metalloid to those atoms.", "Electrons between the atoms, as in an electride, count as an atom's unless the density has a maximum there.", "The values leave out spin–orbit coupling."], "values": {"mean_charges_e": {"Sr": 1.52, "Al": 2.21, "Sn": 1.1, "Se": -1.27}, "charges_of_unlike_sites_e": {"Se1": -1.42, "Se2": -1.03, "Se3": -1.22, "Se4": -1.19, "Se5": -1.49}, "mean_basin_volumes_Å3": {"Sr": 19.3, "Al": 6.2, "Sn": 20.6, "Se": 34.7}}, "structure": {"cell": {"a": 4.03, "b": 18.343, "c": 12.936}, "sites": [["Sr", "4a", 0, 0.1116, 0], ["Sr", "4a", 0, 0.1265, 0.3546], ["Al", "4a", 0, 0.4447, 0.2552], ["Sn", "4a", 0, 0.209, 0.6475], ["Se", "4a", 0, 0.0344, 0.6527], ["Se", "4a", 0, 0.2844, 0.9989], ["Se", "4a", 0, 0.3183, 0.3084], ["Se", "4a", 0, 0.353, 0.6747], ["Se", "4a", 0, 0.4946, 0.9145]], "relaxed_in": "r²SCAN+rVV10", "starting_structure": "a calculated one from the Alexandria database"}, "ground_state": {"method": "r²SCAN+rVV10", "program": "our DFT code", "energy_above_hull_meV_per_atom": 40, "magnetic_order": "none"}, "run_times": {"this_property": ["Our DFT code, r²SCAN+rVV10 single point with Bader charges (18 atoms, 180 k-points): 76 s on 16 vCPUs (Intel Xeon)."]}}